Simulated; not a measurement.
{"formula": "TbYO2(OH)2", "space_group": "Pm", "property": "effective masses", "method": {"name": "r²SCAN without spin–orbit coupling or phonons, as the bare bands' conductivity masses, averaged over each edge's carriers at 300 K", "program": "Our DFT code and BoltzTraP2 26.3.1", "known_error": "We have no test with 4f electrons in the core, and in our tests against HSE06 with spin–orbit coupling, r²SCAN's mean masses were 8% off for the electrons of 12 semiconductors and 13% off for the holes of nine, which were mostly too light."}, "notes": ["A carrier's mass is the harmonic mean over directions.", "The distance to the next band is the least at one k-point, among the states within 0.1 eV of the edge.", "Real 4f levels, which are left out, can lie within the gap, and then take the place of a band edge.", "Coordinates of k are in the reciprocal axes of the conventional cell.", "The remaining notes are on the crystal's structure and ground state.", "Tb is calculated as trivalent, with its 4f electrons held in the core, so their moment and levels are left out. Its PAW file is pslibrary's, regenerated with an added f projector that was set by agreement with VASP.", "Tb's filled 4f level can really lie above the anions' bands, and narrow the gap greatly.", "The gap in r²SCAN is usually too narrow, unless a real 4f level lies inside it."], "structure": {"cell": {"a": 4.308, "b": 3.65, "c": 5.983, "beta": 108.96}, "sites": [["Tb", "1a", 0, 0, 0], ["Y", "1b", 0.3351, 0.5, 0.6216], ["O", "1a", 0.4186, 0, 0.3734], ["O", "1a", 0.4318, 0, 0.8591], ["O", "1b", 0.9004, 0.5, 0.7592], ["O", "1b", 0.9171, 0.5, 0.2499], ["H", "1a", 0.6487, 0, 0.3914], ["H", "1b", 0.6887, 0.5, 0.2367]], "relaxed_in": "r²SCAN", "starting_structure": "a calculated one from the Open Quantum Materials Database"}, "values": {"electron_mass_mₑ": 0.5, "electron_masses_by_direction_mₑ": {"along b": 0.41, "at 8° from the normal to the bc plane": 0.51, "at 8° from c": 0.6}, "electron_density_of_states_mass_mₑ": 0.49, "effective_density_of_conduction_states_at_300_K_per_cm3": 8.6e+18, "conduction_bottom_at": "Γ", "distance_to_the_next_conduction_band_eV": 0.44, "hole_mass_mₑ": 1.7, "hole_masses_by_direction_mₑ": {"along a": 1.0, "along b": 1.5, "normal to the ab plane": 12}, "hole_density_of_states_mass_mₑ": 2.3, "effective_density_of_valence_states_at_300_K_per_cm3": 9e+19, "valence_top_at": "zone-boundary point k = (0, 0, 0.5)", "distance_to_the_next_valence_band_eV": 0.37}, "ground_state": {"method": "r²SCAN", "program": "our DFT code", "energy_above_hull_meV_per_atom": 0, "magnetic_order_without_4f_moments": "none"}, "run_times": {"this_property": ["Our DFT code, r²SCAN single point with band energies, 3 runs (8 atoms, 96 k-points): from 18 s (bands at 162 k-points) to 36 s (bands at 258 k-points) on 4 vCPUs (Intel Xeon), summing to 79 s.", "Our DFT code, r²SCAN single point with band energies, 2 runs (8 atoms, 96 k-points, bands at 320 k-points): 7 to 10 s each on 16 vCPUs (Intel Xeon).", "BoltzTraP2, band interpolation and Boltzmann transport (8 atoms, 4 bands, 673 irreducible k-points): 12 s on 4 vCPUs (AMD EPYC).", "Together these used 11 vCPU-minutes."]}}